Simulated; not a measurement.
{"formula": "Rb2Zr6O13", "space_group": "C2/m", "property": "spin–orbit splittings at the band edges", "method": {"name": "r²SCAN with spin–orbit coupling", "program": "dft", "known_error": "In our tests on 11 semiconductors with no atom heavier than tellurium, r²SCAN's split-off energies were typically 5% under the measured ones (in Carrier and Wei, arXiv:cond-mat/0403409), while its gaps are usually too narrow, and its spin splittings have had only one test against measurement (Sakano et al., arXiv:1205.3005)."}, "notes": ["The bands, and so the gap, were made self-consistent with spin–orbit coupling, with no atom moved.", "The crystal has an inversion, which with time reversal keeps every level twofold, so no band's spins are split.", "Coordinates of k are in the reciprocal axes of the conventional cell.", "The remaining notes are on the crystal's structure and ground state.", "The gap in r²SCAN is typically 20 to 30% too narrow, by our tests."], "values": {"r²SCAN_gap_without_the_coupling_eV": 4.97, "r²SCAN_gap_with_the_coupling_eV": 4.97, "valence_top_at": "zone-boundary point k = (0.5, 0.5, 0)", "conduction_bottom_at": "zone-boundary point k = (0.5, 0.5, −0.5)", "valence_spin_splitting_meV": 0, "valence_spin_splitting_coefficient_α_eV_Å": 0, "conduction_spin_splitting_meV": 0, "conduction_spin_splitting_coefficient_α_eV_Å": 0}, "structure": {"cell": {"a": 17.059, "b": 4.022, "c": 9.856, "beta": 99.17}, "sites": [["Rb", "4i", 0.4562, 0, 0.2507], ["Zr", "4i", 0.1131, 0, 0.093], ["Zr", "4i", 0.1706, 0, 0.4349], ["Zr", "4i", 0.2319, 0, 0.7767], ["O", "2a", 0, 0, 0], ["O", "4i", 0.0783, 0, 0.2899], ["O", "4i", 0.1376, 0, 0.6185], ["O", "4i", 0.1639, 0, 0.9161], ["O", "4i", 0.2357, 0, 0.2429], ["O", "4i", 0.293, 0, 0.5731], ["O", "4i", 0.3545, 0, 0.8832]], "relaxed_in": "r²SCAN", "starting_structure": "a guess, made by putting other elements into another crystal's structure, and relaxing or resizing it with learned potentials"}, "ground_state": {"method": "r²SCAN", "program": "dft", "energy_above_hull_meV_per_atom": 15, "magnetic_order": "none"}, "notes_on_the_results": {"notes": ["Without the coupling, neither edge is a threefold level that lies clear of the other bands, so no split-off energy is given."]}, "run_times": {"this_property": ["r²SCAN+SOC single point with band energies (21 atoms, 36 k-points, with a search for the band edges over many further k-points): 48 s on 16 vCPUs (Intel Xeon)."]}}